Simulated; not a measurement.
{"title": "Selective deposition: AlMe₃ [trimethylaluminium] on a layer of the inhibitor SiMe₃(NMe₂) [(dimethylamino)trimethylsilane] on amorphous SiO₂ with 4.1 OH per nm²", "layer": {"each_molecule_binds_by": "SiMe₃(NMe₂) + H* → SiC₃H₉* + C₂H₇N", "molecules_in_the_full_cell": 4, "molecules_per_nm2": 2.8, "note": "The layer is taken as given here, whether or not it would form and last at a process's temperature."}, "notation": "A star marks what is bound to the surface, and an inhibitor's group is written as its formula in square brackets.", "series": [{"series": "Selective deposition: AlMe₃ [trimethylaluminium] on a layer of SiMe₃(NMe₂) [(dimethylamino)trimethylsilane] on each surface", "what_changes": "the surface"}, {"series": "Selective deposition: each precursor on a layer of SiMe₃(NMe₂) [(dimethylamino)trimethylsilane] on amorphous SiO₂ with 4.1 OH per nm²", "what_changes": "the precursor"}, {"series": "Selective deposition: AlMe₃ [trimethylaluminium] on a layer of each inhibitor on amorphous SiO₂ with 4.1 OH per nm²", "what_changes": "the inhibitor"}], "method": {"slab": "The slab was cut from a glass that the learned potential PET-MAD-S 1.6 quenched from the melt, and that r²SCAN+rVV10 relaxed to zero stress. Its lower part is held, and the cut bonds there are capped with H or OH. That potential chose which silanols to condense, and annealed the top, and r²SCAN+rVV10 then chose among several forms. Learned potentials proposed the layer's packing. For this record DFT relaxed all but the 34 held atoms of the slab's 149 (Si₃₃C₁₂H₄₄O₆₀), in a periodic cell of 12.05 by 12.04 Å at 91° (1.45 nm²) that is 30 Å high. Those atoms and that height are the full layer's.", "dft": "Plane-wave PAW DFT in our DFT code, with a cutoff of 540 eV (around which the plane waves fade out), the Γ point alone, Gaussian smearing of 0.01 eV and a dipole correction. Each gas is one molecule in a box, at the same cutoff. Structures were converged on r²SCAN+rVV10's own forces, to 0.05 eV/Å, or at worst 0.1, unless a doubt says otherwise, by our optimiser, in which a learned potential only chooses the next point. Each energy is then a single point with a search for lower electronic states, magnetic ones included. The values in HSE06-D3(BJ), optB88-vdW, rev-vdW-DF2 and ωB97M-V are such single points on r²SCAN+rVV10's structures, and not those methods' own minima or saddles. VASP 6.6.1 repeated r²SCAN+rVV10's single points, with its own PAW datasets and a cutoff of 600 eV.", "search": "The structures were proposed by the potential PET-MAD (PET-MAD-S 1.6, learned from r²SCAN without spin), with D3(BJ) added. For binding, the whole precursor was dropped on the layer from up to 32 starts, and the lowest were briefly annealed with the layer. A reaction's own start counts as bound too, unless the potential's way in to it has a hump that would hinder it. A lower start behind such a hump is noted, or listed as a reaction if it binds by over 1.8 eV. Each search's energies count from the lowest, in DFT, of a few forms of the layer alone, among them any lower one that it had itself made. These reactions were searched, unless a note says otherwise: the sort that is fastest on the clean face and up to two others, at the roomiest places that the layer leaves, and the likeliest of a few sorts of attack on the inhibitor. For each, the precursor was lowered into the layer from up to 32 starts, held with its bonds half made, and annealed. The lowest structures were climbed to saddles, or scanned along those bonds. Where the top was low, the precursor was also drawn back out by stages, to look for a higher point on its way in. DFT then converged the best path's top and its products, but didn't follow the path between them. A saddle has a negative curvature in DFT along the reacting bonds, and may have soft unstable motions besides. Where none was reached, the top is a structure that springs held, without the springs' energy, which can lie above or below the true saddle. Where the way in has a top too, the values are for the one whose free energy at 500 K is estimated to be higher, and each rate takes whichever is higher by its own method and temperature. A second learned potential also annealed some of the best structures, and its structure is used where DFT found that clearly lower. A lower pose or path, or another reaction altogether, may exist.", "states": "All of these are r²SCAN+rVV10's, unless a key names another method. An atom's number is its place in the cell, and a bonded neighbour is any atom within about 1.3 times the sum of the covalent radii, which at a saddle can be a mere contact. Energies count from the surface before the step, with any arriving gas far away. A slab's gap and edges are those of the whole thin slab at its k-points, surface states and underside included, so they aren't the material's own. The dipole is the whole cell's, and is positive where its positive end is on top. The room above a site is the mean distance to the inhibitors' nearest heavy atom from points 1.5, 3 and 4.5 Å above it, each counted up to 6 Å. Positions are those of the precursor and the atoms that hold it, with the vacuum along +z.", "rates": "Rates are by transition-state theory, from each named method's energies on r²SCAN+rVV10's structures, with a value for each temperature. The spread is the range of the methods' logarithms. rev-vdW-DF2 and optB88-vdW are close kin, so their agreement shows little. Gases are ideal, with their translation, rigid rotation, symmetry number and spin. Calculated vibrations are r²SCAN+rVV10's harmonic ones, of the whole molecule and of the surface's light atoms that it engages. A small imaginary one counts as real, and any under 50 cm⁻¹ is raised to that. Estimated vibrations come from a rule of ours, which turns a gas's rigid motions into soft vibrations and is fitted to calculated ones, so their prefactors are only typical ones. On 919 calculated states, most of them outside that fit, it misses the free energy's thermal part by 12% on average (about 13-fold in a rate at 280 °C), and by far more with bulky ligands, so it's shifted to match a like calculated state where there is one. For a bulky precursor that is bonded or reacting on an insulator's layer, that shift instead comes from fits of ours to how tightly its structure is held, made on about 4,000 calculated states. With each face left out in turn, they miss those states' thermal part by 5% on average (about threefold in a rate at 250 °C). They're less sure in the most crowded states, and at a top that is no saddle. Every site is taken to cover 0.2 nm², to match the calculated one, to ignore its neighbours and to trap each molecule that strikes it while it's empty. Desorption follows from that by detailed balance. “At once” marks a constant over kT/h, about 10¹³ s⁻¹, where this theory fails and no spread is given. A reaction's rate is how fast an unreacted site is converted for good, if that were its only reaction. A product can fall back until its by-product leaves, or until a further step uses it up, which is assumed to take a second. Only the time that a site spends unreacted is counted, so a rate can exceed that step's. The rate includes the wait for a molecule, so it can't exceed the collisions, and methods that all reach that limit may still differ on the barrier. Tunnelling, other conformers and a weakly bound molecule's free gliding are left out, so the spread isn't the whole error. These are single steps on an ideal face, and not rates of growth."}, "known_errors": ["This method's transition states missed our check against measurements: r²SCAN+rVV10 put 18 of 19, mostly of small molecules on silicon and metals, lower against the gas than experiments do, and was off by 0.38 eV on average (76% of their mean size, or 3.7 decades in a rate at 250 °C), and rev-vdW-DF2 by 0.30 eV (59%). A second check judged r²SCAN+rVV10's mean errors by pass marks that we fixed beforehand. Its measurements are mostly of small molecules, and its desorptions mostly of weakly bound ones, near 200 K. The 55 free-energy barriers to desorption from metals were 22% off, mostly too high, which passes, but is no better than guessing one value for all (rev-vdW-DF2 was 30% off, mostly too low, and misses). Without Au and Ag r²SCAN+rVV10's error is 32%, which would miss. The 31 on bare oxides and graphite were 18% off, which passes (rev-vdW-DF2 was 29% off, and misses). The 20 prefactors of desorption were 1.5 decades off, mostly too high, which only just passes, but is no better than guessing one value for all. The 16 free-energy barriers to a first reaction on metals were 26% off, mostly too low, which misses (rev-vdW-DF2 was 26% off, mostly too low, and misses). The 14 free-energy barriers to a layer's decomposition on metals were 51% off, mostly too high, which misses, and is no better than guessing one value for all (rev-vdW-DF2 was 50% off, and misses). The worst was four times too high, in a perfect layer that left its fragments no free site, and 3 more layers gave no value. The 10 chances that a precursor reacts at a collision were 4.2 decades off, too high in 8, which misses, and is no better than guessing one value for all (rev-vdW-DF2 was 4.0 decades off, too high in 8, and misses). About half of those references are our estimates from the dose that saturates a face, whereas the calculation is for its best site. The 12 chances that H₂ or CH₄ reacts at a collision with a metal were 1.6 decades off, too high in 12, which passes (rev-vdW-DF2 was 1.0 decades off, too high in 10, and passes). The 43 full layers' densities were 27% off, which misses. On metals the outcome was right for 42 of 43 molecules that react on heating, and 18 of 27 that leave whole, which misses. Another 5 of its slowest cases hadn't ended. No rate was checked for a precursor of Mo, Ru or Hf, on a native oxide, or for any precursor on a layer.", "The layer is one packing in a small periodic cell, on an ideal slab, and a missing molecule repeats in every cell. A real layer has a range of gaps, and boundaries and dirt, and can spread aside to make room. A co-reactant can also change it, as by hydrolysing a silane's remaining ligands. So these numbers don't say whether a real film grows. No barrier in a layer has been checked against a measurement.", "Forty cases on layers were searched again, from another seed and with twice the effort. In r²SCAN+rVV10, 76 bound states moved by 0.06 eV on average (5% of the binding), and three were lower by 0.2 to 0.9 eV. 126 reactions' tops moved by 0.15 eV (13% of their mean distance from the gas's level): 12 were lower by 0.2 to 1.3 eV, and 14 higher by 0.2 to 1.0. So the fastest rate at 250 °C moved over a hundredfold on 17 of 75 faces. Both searches share their potentials and their rules for sites, and can miss the same path.", "Outside the rates, energies are electronic ones, extrapolated to no smearing, with no zero-point, thermal or entropy terms and no spin–orbit coupling. They hold for this slab and coverage, and the slab's size wasn't varied for this case.", "These are calculated steps on ideal slabs, and no forecast of whether or where a film grows, even where the methods agree. A rule that we built on such steps called 22 of 50 published cases of selective deposition rightly (44%), where always saying “no selectivity” gets 25.", "The SiO₂ slab isn't in its lowest form. The values here count from the slab as it was prepared, unless they say otherwise."], "doubts": ["This is one patch of 1.5 nm² of one glass, whose sites differ from each other and from other patches'. It has strained small rings, and hollows about 5 Å deep."], "on_the_full_layer": {"the_layer_alone": {"room_above_the_roomiest_site_Å": 3.2, "gap_eV": {"r²SCAN+rVV10": 5.7, "HSE06-D3(BJ)": 6.59}, "band_edges_from_the_vacuum_eV": {"r²SCAN+rVV10": {"highest_filled": -6.93, "lowest_empty": -1.22}, "HSE06-D3(BJ)": {"highest_filled": -7.57, "lowest_empty": -0.97}}, "dipole_e_Å": 0.06}, "binding": {"value": {"quantity": "adsorption energy of the whole precursor, which is negative where it binds", "eV": {"r²SCAN+rVV10": -0.56, "HSE06-D3(BJ)": -0.61, "optB88-vdW": -0.68, "rev-vdW-DF2": -0.47, "ωB97M-V": -0.62, "r²SCAN+rVV10 in VASP": -0.57}, "agreement": "The slab's 5 methods with dispersion agree on the sign, and span 0.21 eV, or 38% of r²SCAN+rVV10's value."}, "held_by": "no bond or hydrogen bond, going by distances", "shortest_distances_Å": {"its Al to an inhibitor's C": 2.66}, "height_of_its_Al_above_the_undisturbed_layer's_highest_heavy_atom_Å": 0.2, "bader_charge_of_the_bound_molecule_e": 0.01}, "reactions": [{"sort": "exchange of its Me with the face's O–H", "equation": "O–H* + AlMe₃ → O–AlMe₂* + CH₄"}, {"sort": "an attack across the Si–O bond that anchors the inhibitor", "equation": "O–[C₃H₉Si]* + AlMe₃ → O–AlMe₂* + [C₃H₉Si]Me"}], "not_searched": ["The clean face's reaction AlMe₃ → AlC₂H₆* + CH₃* wasn't searched here."], "rates": {"celsius": [150, 250, 350], "gas_pressure_Pa": 10, "log10_collisions_with_a_site_per_second": [4.5, 4.4, 4.4], "the_whole_molecule": {"vibrations": "estimated", "entropy_of_adsorption_J_per_mol_K_at_250_C_and_1_bar": -147, "desorption": {"log10_prefactor_per_second_at_250_C": 15.9, "arrhenius_activation_energy_eV_at_250_C": {"r²SCAN+rVV10": 0.45, "rev-vdW-DF2": 0.35, "optB88-vdW": 0.56, "HSE06-D3(BJ)": 0.5, "ωB97M-V": 0.51}, "log10_rate_constant_per_second": {"r²SCAN+rVV10": [10.5, 11.6, 12.3], "rev-vdW-DF2": [11.7, 12.5, 13.0], "optB88-vdW": [9.1, 10.4, 11.3], "HSE06-D3(BJ)": [9.9, 11.1, 11.8], "ωB97M-V": [9.8, 11.0, 11.8], "spread": [2.6, 2.1, 1.7]}}, "log10_share_of_sites_taken_if_it_did_not_react": {"r²SCAN+rVV10": [-6.1, -7.1, -7.9], "rev-vdW-DF2": [-7.2, -8.1, -8.6], "optB88-vdW": [-4.7, -6.0, -6.9], "HSE06-D3(BJ)": [-5.4, -6.6, -7.4], "ωB97M-V": [-5.4, -6.6, -7.4], "spread": [2.5, 2.1, 1.7]}}, "reactions": [{"equation": "O–H* + AlMe₃ → O–AlMe₂* + CH₄"}, {"equation": "O–[C₃H₉Si]* + AlMe₃ → O–AlMe₂* + [C₃H₉Si]Me, where the inhibitor's group is in square brackets", "vibrations": "estimated", "over_its_transition_state_from_the_bound_molecule": {"log10_prefactor_per_second_at_250_C": 9.1, "log10_rate_constant_per_second": {"r²SCAN+rVV10": [-11.3, -7.4, -4.8], "rev-vdW-DF2": [-11.0, -7.2, -4.5], "optB88-vdW": [-11.2, -7.3, -4.7], "HSE06-D3(BJ)": [-12.5, -8.3, -5.5], "ωB97M-V": [-11.2, -7.3, -4.7], "spread": [1.5, 1.1, 1.0]}}, "log10_rate_per_site_per_second_if_it_were_the_only_reaction": {"r²SCAN+rVV10": [-17.4, -14.6, -12.6], "rev-vdW-DF2": [-18.2, -15.2, -13.2], "optB88-vdW": [-15.9, -13.4, -11.6], "HSE06-D3(BJ)": [-17.9, -15.0, -13.0], "ωB97M-V": [-16.6, -13.9, -12.1], "spread": [2.3, 1.8, 1.6]}}]}}, "on_the_layer_with_one_molecule_missing": {"the_layer_alone": {"room_above_the_roomiest_site_Å": 4.3, "gap_eV": {"r²SCAN+rVV10": 5.64, "HSE06-D3(BJ)": 6.53}, "band_edges_from_the_vacuum_eV": {"r²SCAN+rVV10": {"highest_filled": -7.07, "lowest_empty": -1.43}, "HSE06-D3(BJ)": {"highest_filled": -7.71, "lowest_empty": -1.18}}, "dipole_e_Å": -0.1}, "binding": {"value": {"quantity": "adsorption energy of the whole precursor, which is negative where it binds", "eV": {"r²SCAN+rVV10": -0.96, "HSE06-D3(BJ)": -0.95, "optB88-vdW": -0.99, "rev-vdW-DF2": -0.78, "ωB97M-V": -0.97, "r²SCAN+rVV10 in VASP": -0.98}, "agreement": "The slab's 5 methods with dispersion agree on the sign, and span 0.21 eV, or 22% of r²SCAN+rVV10's value."}, "held_by": "bonding of its Al to the face's O", "shortest_distances_Å": {"its Al to the face's O": 2.02}, "height_of_its_Al_above_the_undisturbed_layer's_highest_heavy_atom_Å": -0.3, "bader_charge_of_the_bound_molecule_e": 0.02}, "reactions": [{"sort": "exchange of its Me with the face's O–H", "equation": "O–H* + AlMe₃ → O–AlMe₂* + CH₄", "outcome": "DFT converged a saddle, which in the learned potential leads from the whole precursor to the products. On the way in between the inhibitors, the potential found no hump that lay above both its own top of the reaction and a level 1.1 eV under the gas.", "values": [{"quantity": "energy of the saddle, from the layer and the gas apart", "eV": {"r²SCAN+rVV10": -0.33, "HSE06-D3(BJ)": -0.22, "optB88-vdW": -0.33, "rev-vdW-DF2": -0.11, "ωB97M-V": -0.26, "r²SCAN+rVV10 in VASP": -0.35}, "agreement": "The slab's 5 methods with dispersion agree on the sign, and span 0.22 eV, or 67% of r²SCAN+rVV10's value."}, {"quantity": "barrier, from the bound precursor to the saddle", "eV": {"r²SCAN+rVV10": 0.63, "HSE06-D3(BJ)": 0.72, "optB88-vdW": 0.66, "rev-vdW-DF2": 0.67, "ωB97M-V": 0.71, "r²SCAN+rVV10 in VASP": 0.63}, "agreement": "The slab's 5 methods with dispersion span 0.09 eV, or 14% of r²SCAN+rVV10's value."}, {"quantity": "that top less the same reaction's on the clean face, each from its own reactants apart, in its own cell and at its own best site, which needn't be the same one", "eV": {"r²SCAN+rVV10": 0.58, "HSE06-D3(BJ)": 0.66, "optB88-vdW": 0.6, "rev-vdW-DF2": 0.68, "ωB97M-V": 0.46}, "agreement": "The slab's 5 methods with dispersion agree on the sign, and span 0.22 eV, or 38% of r²SCAN+rVV10's value."}, {"quantity": "reaction energy with all the products on the surface, from the layer and the gas apart", "eV": {"r²SCAN+rVV10": -2.65, "HSE06-D3(BJ)": -2.55, "optB88-vdW": -2.7, "rev-vdW-DF2": -2.4, "ωB97M-V": -2.66, "r²SCAN+rVV10 in VASP": -2.67}, "agreement": "The slab's 5 methods with dispersion agree on the sign, and span 0.30 eV, or 11% of r²SCAN+rVV10's value."}, {"quantity": "reaction energy with its last product in the gas, from the layer and the gas apart", "eV": {"r²SCAN+rVV10": -2.45, "HSE06-D3(BJ)": -2.33, "optB88-vdW": -2.42, "rev-vdW-DF2": -2.21, "ωB97M-V": -2.45, "r²SCAN+rVV10 in VASP": -2.47}, "agreement": "The slab's 5 methods with dispersion agree on the sign, and span 0.24 eV, or 10% of r²SCAN+rVV10's value."}], "states": [{"state": "the reaction's top", "energy_eV": -0.33, "lengths_Å": {"H98–C139": 1.61, "Al138–O97": 1.96, "O97–H98": 1.09, "Al138–C139": 2.11, "Al138–O94": 2.79}, "height_of_its_Al_above_the_undisturbed_layer's_highest_heavy_atom_Å": -0.5, "bonded_neighbours_Å": {"O94": "H95 0.98, Si72 1.60", "O97": "H98 1.09, Si79 1.63, Al138 1.96", "H98": "O97 1.09, Al138 1.88", "Al138": "H98 1.88, C143 1.95, C147 1.95, C139 2.11, O97 1.96", "C139": "H142 1.09, H141 1.09, H140 1.10, Al138 2.11"}, "bader_charges_e": {"O94": -1.51, "O97": -1.56, "H98": 0.56, "Al138": 2.42, "C139": -0.67}, "gap_eV": {"r²SCAN+rVV10": 4.51, "HSE06-D3(BJ)": 5.36}, "dipole_e_Å": -0.31}, {"state": "the products on the surface", "energy_eV": -2.65, "lengths_Å": {"H98–C139": 1.09, "Al138–O97": 1.77, "O97–H98": 3.51, "Al138–C139": 5.45, "Al138–O94": 1.97}, "height_of_its_Al_above_the_undisturbed_layer's_highest_heavy_atom_Å": -1.1, "bonded_neighbours_Å": {"O94": "H95 1.00, Si72 1.65, Al138 1.97", "O97": "Si79 1.59, Al138 1.77", "H98": "C139 1.09", "Al138": "O97 1.77, O94 1.97, C143 1.95, C147 1.96", "C139": "H141 1.09, H140 1.09, H98 1.09, H142 1.09"}, "bader_charges_e": {"O94": -1.57, "O97": -1.69, "H98": 0.0, "Al138": 2.46, "C139": 0.01}, "gap_eV": {"r²SCAN+rVV10": 4.35, "HSE06-D3(BJ)": 5.21}, "dipole_e_Å": -0.3}, {"state": "the surface without what leaves", "energy_eV": -2.45, "lengths_Å": {"Al138–O97": 1.77, "Al138–O94": 1.97}, "height_of_its_Al_above_the_undisturbed_layer's_highest_heavy_atom_Å": -1.1, "bonded_neighbours_Å": {"O94": "H95 1.00, Si72 1.65, Al138 1.97", "O97": "Si79 1.58, Al138 1.77", "Al138": "O97 1.77, O94 1.97, C143 1.95, C147 1.96"}, "bader_charges_e": {"O94": -1.57, "O97": -1.69, "Al138": 2.46}, "gap_eV": {"r²SCAN+rVV10": 4.33, "HSE06-D3(BJ)": 5.19}, "dipole_e_Å": -0.33}], "positions_Å": {"the reaction's top": "Si72 8.31 6.26 14.65; Si79 11.22 6.58 14.89; O94 8.61 4.94 15.51; H95 7.94 4.28 15.76; O97 11.30 5.38 15.99; H98 12.00 5.38 16.83; Al138 10.35 5.13 17.69; C139 12.33 5.27 18.40; H140 11.99 5.04 19.41; H141 12.77 6.27 18.47; H142 13.14 4.56 18.21; C143 9.52 3.40 18.06; H144 9.77 2.61 17.36; H145 8.43 3.51 18.02; H146 9.76 3.04 19.06; C147 9.46 6.77 18.28; H148 9.06 6.60 19.29; H149 10.16 7.61 18.35; H150 8.62 7.09 17.67"}}, {"sort": "an attack across the Si–O bond that anchors the inhibitor", "equation": "O–[C₃H₉Si]* + AlMe₃ → O–AlMe₂* + [C₃H₉Si]Me", "outcome": "DFT converged a saddle, which in the learned potential leads from the whole precursor to the products. On the way in between the inhibitors, the potential found no hump that lay above both its own top of the reaction and a level 1.1 eV under the gas.", "values": [{"quantity": "energy of the saddle, from the layer and the gas apart", "eV": {"r²SCAN+rVV10": 1.11, "HSE06-D3(BJ)": 1.27, "optB88-vdW": 1.15, "rev-vdW-DF2": 1.33, "ωB97M-V": 1.07, "r²SCAN+rVV10 in VASP": 1.11}, "agreement": "The slab's 5 methods with dispersion agree on the sign, and span 0.26 eV, or 23% of r²SCAN+rVV10's value."}, {"quantity": "barrier, from the bound precursor to the saddle", "eV": {"r²SCAN+rVV10": 2.07, "HSE06-D3(BJ)": 2.21, "optB88-vdW": 2.14, "rev-vdW-DF2": 2.11, "ωB97M-V": 2.04, "r²SCAN+rVV10 in VASP": 2.09}, "agreement": "The slab's 5 methods with dispersion span 0.17 eV, or 8% of r²SCAN+rVV10's value."}, {"quantity": "reaction energy with all the products on the surface, from the layer and the gas apart", "eV": {"r²SCAN+rVV10": -1.29, "HSE06-D3(BJ)": -1.28, "optB88-vdW": -1.31, "rev-vdW-DF2": -1.06, "ωB97M-V": -1.29, "r²SCAN+rVV10 in VASP": -1.32}, "agreement": "The slab's 5 methods with dispersion agree on the sign, and span 0.25 eV, or 19% of r²SCAN+rVV10's value."}, {"quantity": "reaction energy with its last product in the gas, from the layer and the gas apart", "eV": {"r²SCAN+rVV10": -0.93, "HSE06-D3(BJ)": -0.83, "optB88-vdW": -0.7, "rev-vdW-DF2": -0.79, "ωB97M-V": -0.83, "r²SCAN+rVV10 in VASP": -0.94}, "agreement": "The slab's 5 methods with dispersion agree on the sign, and span 0.23 eV, or 25% of r²SCAN+rVV10's value."}], "states": [{"state": "the reaction's top", "energy_eV": 1.11, "lengths_Å": {"Si112–C139": 2.42, "Al138–O96": 1.87, "Si112–O96": 2.03, "Al138–C139": 2.09}, "height_of_its_Al_above_the_undisturbed_layer's_highest_heavy_atom_Å": -0.6, "bonded_neighbours_Å": {"O96": "Si74 1.63, Si112 2.03, Al138 1.87", "Si112": "C113 1.87, C117 1.89, C121 1.89, C139 2.42, O96 2.03", "Al138": "O96 1.87, C143 1.95, C147 1.96, C139 2.09", "C139": "H140 1.09, H141 1.09, H142 1.10, Al138 2.09, Si112 2.42"}, "bader_charges_e": {"O96": -1.71, "Si112": 2.86, "Al138": 2.44, "C139": -0.73}, "gap_eV": {"r²SCAN+rVV10": 4.15, "HSE06-D3(BJ)": 4.97}, "dipole_e_Å": -0.38}, {"state": "the products on the surface", "energy_eV": -1.29, "lengths_Å": {"Si112–C139": 1.87, "Al138–O96": 1.75, "Si112–O96": 4.38, "Al138–C139": 4.06}, "height_of_its_Al_above_the_undisturbed_layer's_highest_heavy_atom_Å": -1.2, "bonded_neighbours_Å": {"O96": "Si74 1.57, Al138 1.75", "Si112": "C113 1.87, C139 1.87, C117 1.88, C121 1.88", "Al138": "O96 1.75, O94 1.93, C147 1.95, C143 1.97", "C139": "H141 1.09, H142 1.09, H140 1.09, Si112 1.87"}, "bader_charges_e": {"O96": -1.68, "Si112": 2.94, "Al138": 2.48, "C139": -0.74}, "gap_eV": {"r²SCAN+rVV10": 4.61, "HSE06-D3(BJ)": 5.49}, "dipole_e_Å": -0.29}, {"state": "the surface without what leaves", "energy_eV": -0.93, "lengths_Å": {"Al138–O96": 1.74}, "height_of_its_Al_above_the_undisturbed_layer's_highest_heavy_atom_Å": -1.2, "bonded_neighbours_Å": {"O96": "Si74 1.57, Al138 1.74", "Al138": "O96 1.74, O94 1.92, C147 1.95, C143 1.97"}, "bader_charges_e": {"O96": -1.69, "Al138": 2.48}, "gap_eV": {"r²SCAN+rVV10": 4.53, "HSE06-D3(BJ)": 5.4}, "dipole_e_Å": -0.3}]}], "not_searched": ["The clean face's reaction AlMe₃ → AlC₂H₆* + CH₃* wasn't searched here."], "rates": {"celsius": [150, 250, 350], "gas_pressure_Pa": 10, "log10_collisions_with_a_site_per_second": [4.5, 4.4, 4.4], "the_whole_molecule": {"vibrations": "estimated", "entropy_of_adsorption_J_per_mol_K_at_250_C_and_1_bar": -185, "desorption": {"log10_prefactor_per_second_at_250_C": 17.9, "arrhenius_activation_energy_eV_at_250_C": {"r²SCAN+rVV10": 0.84, "rev-vdW-DF2": 0.66, "optB88-vdW": 0.87, "HSE06-D3(BJ)": 0.82, "ωB97M-V": 0.85}, "log10_rate_constant_per_second": {"r²SCAN+rVV10": [7.9, 9.8, 11.1], "rev-vdW-DF2": [10.0, 11.5, 12.5], "optB88-vdW": [7.5, 9.5, 10.8], "HSE06-D3(BJ)": [8.0, 9.9, 11.2], "ωB97M-V": [7.7, 9.7, 11.0], "spread": [2.5, 2.0, 1.7]}}, "log10_share_of_sites_taken_if_it_did_not_react": {"r²SCAN+rVV10": [-3.4, -5.4, -6.7], "rev-vdW-DF2": [-5.5, -7.1, -8.1], "optB88-vdW": [-3.0, -5.0, -6.4], "HSE06-D3(BJ)": [-3.5, -5.5, -6.8], "ωB97M-V": [-3.3, -5.3, -6.6], "spread": [2.5, 2.1, 1.7]}}, "reactions": [{"equation": "O–H* + AlMe₃ → O–AlMe₂* + CH₄", "vibrations": "calculated and estimated", "over_its_transition_state_from_the_bound_molecule": {"log10_prefactor_per_second_at_250_C": 11.8, "arrhenius_activation_energy_eV_at_250_C": {"r²SCAN+rVV10": 0.55, "rev-vdW-DF2": 0.58, "optB88-vdW": 0.58, "HSE06-D3(BJ)": 0.64, "ωB97M-V": 0.62}, "log10_rate_constant_per_second": {"r²SCAN+rVV10": [5.3, 6.5, 7.4], "rev-vdW-DF2": [4.8, 6.2, 7.1], "optB88-vdW": [4.9, 6.2, 7.1], "HSE06-D3(BJ)": [4.2, 5.6, 6.6], "ωB97M-V": [4.3, 5.8, 6.7], "spread": [1.1, 0.9, 0.8]}}, "log10_reverse_rate_constant_per_second": {"r²SCAN+rVV10": [-13.4, -8.4, -4.9], "rev-vdW-DF2": [-13.1, -8.1, -4.7], "optB88-vdW": [-14.1, -8.9, -5.4], "HSE06-D3(BJ)": [-13.6, -8.5, -5.0], "ωB97M-V": [-14.4, -9.1, -5.6], "spread": [1.3, 1.0, 0.9]}, "desorption_of_its_by_product": {"log10_rate_constant_per_second": {"r²SCAN+rVV10": ["at once", "at once", "at once"], "rev-vdW-DF2": ["at once", "at once", "at once"], "optB88-vdW": [12.4, 12.8, 13.1], "HSE06-D3(BJ)": ["at once", "at once", "at once"], "ωB97M-V": ["at once", "at once", "at once"]}}, "log10_chance_that_a_colliding_molecule_reacts_before_it_leaves": {"r²SCAN+rVV10": [-2.6, -3.3, -3.7], "rev-vdW-DF2": [-5.2, -5.4, -5.5], "optB88-vdW": [-2.6, -3.3, -3.7], "HSE06-D3(BJ)": [-3.9, -4.3, -4.6], "ωB97M-V": [-3.4, -3.9, -4.3], "spread": [2.6, 2.1, 1.8]}, "log10_rate_per_site_per_second_if_it_were_the_only_reaction": {"r²SCAN+rVV10": [1.9, 1.1, 0.7], "rev-vdW-DF2": [-0.7, -0.9, -1.1], "optB88-vdW": [1.9, 1.2, 0.7], "HSE06-D3(BJ)": [0.6, 0.1, -0.2], "ωB97M-V": [1.1, 0.5, 0.1], "spread": [2.6, 2.1, 1.8]}}, {"equation": "O–[C₃H₉Si]* + AlMe₃ → O–AlMe₂* + [C₃H₉Si]Me, where the inhibitor's group is in square brackets", "vibrations": "estimated", "over_its_transition_state_from_the_bound_molecule": {"log10_prefactor_per_second_at_250_C": 10.6, "log10_rate_constant_per_second": {"r²SCAN+rVV10": [-14.0, -9.3, -6.1], "rev-vdW-DF2": [-14.5, -9.7, -6.4], "optB88-vdW": [-14.9, -10.0, -6.7], "HSE06-D3(BJ)": [-15.7, -10.7, -7.3], "ωB97M-V": [-13.7, -9.0, -5.9], "spread": [2.0, 1.7, 1.4]}}, "log10_rate_per_site_per_second_if_it_were_the_only_reaction": {"r²SCAN+rVV10": [-17.4, -14.7, -12.8], "rev-vdW-DF2": [-20.0, -16.8, -14.6], "optB88-vdW": [-17.9, -15.1, -13.1], "HSE06-D3(BJ)": [-19.3, -16.2, -14.1], "ωB97M-V": [-16.9, -14.3, -12.5], "spread": [3.1, 2.5, 2.1]}}]}}, "run_times": ["annealing of the layer with the learned potential PET-MAD and D3(BJ), 2 runs (137 to 149 atoms): 374 to 556 s each on 16 vCPUs (AMD EPYC).", "search for the precursor's poses on the layer with the learned potential PET-MAD and D3(BJ), 2 runs (150 to 162 atoms): 735 to 1,117 s each on 16 vCPUs (AMD EPYC).", "search for the precursor's reaction in the layer with the learned potential PET-MAD and D3(BJ), 4 runs (150 to 162 atoms): 1,423 to 3,404 s each on 16 vCPUs (AMD EPYC, Intel Xeon).", "r²SCAN+rVV10 relaxation of a molecule in our DFT code, with the learned potential PET-MAD choosing the steps, 4 runs (5 to 17 atoms): 16 to 82 s each on 8 vCPUs (AMD EPYC, Intel Xeon).", "r²SCAN+rVV10 single point of a molecule in our DFT code, with a search for lower electronic states, 4 runs (5 to 17 atoms): 23 to 152 s each on 8 vCPUs (AMD EPYC, Intel Xeon).", "r²SCAN+rVV10 relaxation in our DFT code, with the learned potential PET-MAD choosing the steps, 20 runs (133 to 162 atoms): 31 to 147 s each on 16 vCPUs (AMD EPYC, Intel Xeon).", "anneals by molecular dynamics, and relaxations with a learned potential, and not DFT, 6 runs (150 to 162 atoms): 72 to 256 s each on one shared H100.", "r²SCAN+rVV10 single point in our DFT code, with a search for lower electronic states, 16 runs (133 to 162 atoms): 46 to 291 s each on 16 vCPUs (AMD EPYC, Intel Xeon).", "r²SCAN+rVV10 search for a saddle in our DFT code, with the learned potential PET-MAD choosing the steps, 4 runs (150 to 162 atoms): 84 to 130 s each on 16 vCPUs (AMD EPYC).", "rev-vdW-DF2 single point in our DFT code, with a search for lower electronic states, 2 runs (137 to 149 atoms): 59 to 65 s each on 16 vCPUs (AMD EPYC).", "optB88-vdW single point in our DFT code, with a search for lower electronic states, 2 runs (137 to 149 atoms): 66 to 127 s each on 16 vCPUs (Intel Xeon).", "HSE06-D3(BJ) single point in our DFT code, with a search for lower electronic states, 2 runs (137 to 149 atoms): 14 to 16 s each on one H200.", "ωB97M-V single point in our DFT code, with a search for lower electronic states, 2 runs (137 to 149 atoms): 24 to 26 s each on one H200.", "rev-vdW-DF2 single point of a molecule in our DFT code, with a search for lower electronic states, 4 runs (5 to 17 atoms): 16 to 53 s each on 8 vCPUs (AMD EPYC, Intel Xeon).", "optB88-vdW single point of a molecule in our DFT code, with a search for lower electronic states, 4 runs (5 to 17 atoms): 17 to 172 s each on 8 vCPUs (AMD EPYC, Intel Xeon).", "HSE06-D3(BJ) single point of a molecule in our DFT code, with a search for lower electronic states, 4 runs (5 to 17 atoms): 14 to 74 s each on 8 vCPUs (AMD EPYC, Intel Xeon).", "ωB97M-V single point of a molecule in our DFT code, with a search for lower electronic states, 4 runs (5 to 17 atoms): 57 to 313 s each on 8 vCPUs (AMD EPYC, Intel Xeon).", "rev-vdW-DF2 single points on 7 structures in our DFT code, with a search for lower electronic states, 2 runs (150 to 162 atoms): 273 to 1,168 s each on 16 vCPUs (AMD EPYC, Intel Xeon).", "optB88-vdW single points on 7 structures in our DFT code, with a search for lower electronic states, 2 runs (150 to 162 atoms): 298 to 1,052 s each on 16 vCPUs (AMD EPYC, Intel Xeon).", "HSE06-D3(BJ) single points on 7 structures in our DFT code, with a search for lower electronic states, 2 runs (150 to 162 atoms): 1,211 to 2,492 s each on 16 vCPUs (AMD EPYC, Intel Xeon).", "ωB97M-V single points on 7 structures in our DFT code, with a search for lower electronic states, 2 runs (150 to 162 atoms): 3,859 to 8,647 s each on 16 vCPUs (AMD EPYC, Intel Xeon).", "r²SCAN+rVV10 force constants by finite differences in our DFT code, 6 runs (137 to 162 atoms): 168 to 2,314 s each on 16 vCPUs (AMD EPYC, Intel Xeon).", "r²SCAN+rVV10 force constants by finite differences in our DFT code (13 atoms): 360 s on 8 vCPUs (AMD EPYC)."]}